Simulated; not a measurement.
{"material": "amorphous Zr₀.₉Si₀.₁O₁.₂₂N₀.₅₂ on monolayer MoS₂", "family": "amorphous insulators on monolayer channels", "design": {"channel": "MoS2", "host": "Zr", "guest": "Si", "share": 0.1, "nitrogen": 0.3}, "what": "one periodic stack of amorphous Zr₀.₉Si₀.₁O₁.₂₂N₀.₅₂ and monolayer MoS₂, with two interfaces", "formula": "Mo12Zr36H8N22O51S24Si4", "method": "A stack is periodic, with one perfect trigonal prismatic sheet of 12 formula units between the two faces of a film of the insulator. The film was melted and quenched alone by the learned potential PET-MAD, with every mass set to 25 u, and four hydrogens on each face, which extra anions balance (two H₂O in an oxide). Restraints kept it within 21 Å, the anions apart, and each hydrogen on an anion near its face. That potential, with D3's dispersion, laid the sheet on the film and set the stack's height. Then r²SCAN+rVV10 relaxed its atoms for up to about eight steps at Γ, and r²SCAN at one other k-point lined up the sheet and the film's middle by the potentials at their atoms. The insulator's edges are medians over 6 cells of the glass alone, which PET-MAD quenched and r²SCAN relaxed. They are from PBE0 with 1/ε∞ of exact exchange, in one snapshot of PET-MAD's zero-point and 300 K vibrations. The sheet is cut from the 2H crystal, as r²SCAN+rVV10 relaxes that. Its edges are the free sheet's in HSE06, each moved as spin–orbit coupling moves r²SCAN's. The code is our DFT code, but for the crystal, the spin–orbit shifts and the glass's ε∞, which are VASP's.", "check_against_measurements": {"summary": "This method failed its check, against 20 barriers for holes by photoemission on MoS₂ and WS₂ of one or more layers. A change of insulator was 1.31 eV off (root mean square), where 0.5 was allowed and predicting no change gives 1.28. The values were 1.0 eV off, and the worst, one each of TiO₂ and ZnO, 2.5 eV. Three changes of channel on silica were 0.95 eV off, against 0.57. Six conduction edges by internal photoemission were from 0.4 eV too low to 1.4 eV too high. These figures are from before hydrogen was tethered to the anions in the melt. The channel's gap, which the barrier for electrons subtracts, is unchecked, as are the density, the permittivity and the bonds.", "properties": {}}, "caveats": ["The barriers rest on the dipoles of the film's faces, which the potential and the assumed amount of hydrogen set, and the standard errors leave that out. The potential feels no long-range field, and nothing keeps a film unpolarised. So a stack's barriers are for the film's middle, between faces whose own can differ by 2 eV. An insulator that is grown on a sheet may meet it quite differently, and its screening of the sheet's gap isn't included.", "A stack has a gap if r²SCAN gives it over 0.3 eV at its one k-point. The others are averaged in, and the mean is unsound if they are the majority.", "By our own rule, a cell is partly crystallised if its cations' strongest Bragg peak is over half a perfect crystal's. Glassy ones have 0.15 to 0.4 of it, and some lie between.", "The hybrid's gaps of these glasses can miss those of real films by about 2 eV either way. Silica's is 9.9 eV against a measured 8.9 (Afanas'ev and Stesmans, 2000).", "The quick quench leaves defects in some films, such as molecules of water, or silicon with under four anions."], "against_photoemission": "This very pair wasn't compared. In the check's ZrO₂ on monolayer MoS₂, the barrier for holes is 1.51 eV below one group's measured value. In the check's ZrO₂ on multilayer MoS₂, the barrier for holes is 0.23 eV above one group's measured value. Those two groups' measurements conflict by about 1.7 eV, once the calculated change with thickness is allowed for. Nitrogen moves the valence edge, and this design may miss by another amount.", "this_stack": {"electron_barrier_ev": 1.749, "hole_barrier_ev": 0.224, "r2scan_gap_at_one_k_point_ev": 1.146}, "mean_of_all_stacks": {"electron_barrier_ev": 1.735, "hole_barrier_ev": 0.237, "percent_with_a_gap": 100.0}, "partly_crystallised": false, "strongest_bragg_peak_of_the_cations": 0.392, "closest_pair_across_without_hydrogen": {"atoms": "S–O", "angstrom": 3.08}, "hydrogens_on_no_anion": 0, "oxygens_with_two_or_more_hydrogens": 1, "silicons_with_under_four_anions": 0, "quench_ps": 14.4, "structure_from_learned_potential": {"lattice_angstrom": [[11.0, 0.0, 0.0], [-5.5, 9.526, 0.0], [0.0, 0.0, 25.218]], "sites_fractional": [["Mo", 0.1686, 0.6575, 0.0469], ["S", 0.8365, 0.3256, 0.9852], ["S", 0.8365, 0.3258, 0.1086], ["Mo", 0.336, 0.9918, 0.0469], ["S", 0.0027, 0.6591, 0.9857], ["S", 0.0025, 0.6572, 0.1092], ["Mo", 0.1699, 0.158, 0.0472], ["S", 0.8359, 0.8221, 0.9884], ["S", 0.8357, 0.8237, 0.1099], ["Mo", 0.3366, 0.4915, 0.047], ["S", 0.0025, 0.1567, 0.9861], ["S", 0.0044, 0.1596, 0.1093], ["Mo", 0.5031, 0.8237, 0.0476], ["S", 0.1697, 0.4913, 0.9852], ["S", 0.1697, 0.4916, 0.1085], ["Mo", 0.5029, 0.3251, 0.0469], ["S", 0.1686, 0.9908, 0.9856], ["S", 0.1705, 0.993, 0.1092], ["Mo", 0.6672, 0.656, 0.0482], ["S", 0.336, 0.3246, 0.9854], ["S", 0.3366, 0.3253, 0.1086], ["Mo", 0.8363, 0.9913, 0.0486], ["S", 0.5034, 0.6584, 0.9857], ["S", 0.5013, 0.6572, 0.1093], ["Mo", 0.6695, 0.1584, 0.0472], ["S", 0.3369, 0.8247, 0.9856], ["S", 0.3361, 0.8247, 0.1081], ["Mo", 0.8361, 0.4922, 0.047], ["S", 0.5033, 0.1585, 0.9852], ["S", 0.5027, 0.1588, 0.1086], ["Mo", 0.0043, 0.8245, 0.0483], ["S", 0.6694, 0.4923, 0.9854], ["S", 0.669, 0.4903, 0.109], ["Mo", 0.0031, 0.3248, 0.047], ["S", 0.6698, 0.9905, 0.9866], ["S", 0.6687, 0.9919, 0.1094], ["Zr", 0.3028, 0.9912, 0.7572], ["N", 0.3522, 0.9759, 0.5008], ["Zr", 0.1059, 0.6614, 0.6725], ["Zr", 0.2533, 0.3519, 0.5732], ["Si", 0.6361, 0.3383, 0.392], ["O", 0.9282, 0.1951, 0.6594], ["Zr", 0.1103, 0.9855, 0.6507], ["O", 0.8151, 0.9256, 0.883], ["Zr", 0.7417, 0.877, 0.5995], ["Zr", 0.7236, 0.9399, 0.4056], ["N", 0.8775, 0.9034, 0.6629], ["Zr", 0.8164, 0.7499, 0.4688], ["O", 0.9646, 0.321, 0.7549], ["Zr", 0.9177, 0.6535, 0.5663], ["N", 0.5677, 0.6757, 0.7296], ["N", 0.0838, 0.3068, 0.4549], ["O", 0.4721, 0.0261, 0.5904], ["N", 0.8649, 0.4279, 0.5401], ["Zr", 0.1111, 0.3526, 0.6953], ["O", 0.0981, 0.6515, 0.5903], ["Zr", 0.7553, 0.6755, 0.6955], ["O", 0.4111, 0.6221, 0.321], ["Zr", 0.6519, 0.7518, 0.8011], ["O", 0.9315, 0.2135, 0.8615], ["N", 0.4187, 0.972, 0.3248], ["Zr", 0.0622, 0.7005, 0.4114], ["O", 0.5911, 0.4485, 0.3657], ["N", 0.0145, 0.4953, 0.4225], ["O", 0.286, 0.2333, 0.5087], ["Zr", 0.3613, 0.1236, 0.5534], ["O", 0.5838, 0.2375, 0.5243], ["O", 0.3927, 0.3339, 0.7513], ["O", 0.1278, 0.8517, 0.7071], ["O", 0.1896, 0.1643, 0.3859], ["Zr", 0.9362, 0.1331, 0.4984], ["O", 0.1958, 0.8038, 0.8061], ["O", 0.994, 0.708, 0.4903], ["O", 0.059, 0.9449, 0.2989], ["O", 0.4902, 0.3705, 0.5983], ["O", 0.3277, 0.7772, 0.6439], ["N", 0.1074, 0.6709, 0.325], ["O", 0.2494, 0.6329, 0.5167], ["O", 0.7037, 0.1267, 0.7209], ["N", 0.7741, 0.0709, 0.5598], ["Zr", 0.8689, 0.0463, 0.7168], ["Zr", 0.5598, 0.6186, 0.3654], ["O", 0.0866, 0.3844, 0.3368], ["Zr", 0.0578, 0.471, 0.499], ["Zr", 0.0163, 0.9839, 0.3697], ["Zr", 0.3808, 0.971, 0.4154], ["O", 0.6985, 0.2528, 0.6433], ["O", 0.4973, 0.831, 0.5396], ["N", 0.283, 0.7405, 0.4148], ["Zr", 0.5275, 0.0302, 0.6673], ["Zr", 0.9609, 0.3957, 0.8284], ["N", 0.6094, 0.6568, 0.6192], ["O", 0.9077, 0.542, 0.8507], ["Zr", 0.8653, 0.2731, 0.5957], ["O", 0.4563, 0.1479, 0.806], ["Zr", 0.9255, 0.2971, 0.3856], ["N", 0.3759, 0.1028, 0.6864], ["N", 0.0557, 0.3173, 0.5585], ["N", 0.7012, 0.5422, 0.5348], ["Zr", 0.3047, 0.6982, 0.7926], ["O", 0.8611, 0.8172, 0.5529], ["N", 0.5476, 0.9337, 0.4402], ["N", 0.2267, 0.1752, 0.6157], ["O", 0.7162, 0.4214, 0.4475], ["O", 0.907, 0.7562, 0.3969], ["O", 0.4306, 0.5202, 0.5363], ["O", 0.6607, 0.4377, 0.7153], ["O", 0.2353, 0.5923, 0.7196], ["Zr", 0.3965, 0.2986, 0.6718], ["O", 0.0825, 0.1518, 0.7208], ["Zr", 0.1966, 0.8778, 0.2979], ["O", 0.6074, 0.8946, 0.6543], ["O", 0.8975, 0.0922, 0.3641], ["Si", 0.5638, 0.5308, 0.5706], ["Zr", 0.5595, 0.3622, 0.7875], ["O", 0.0311, 0.8833, 0.8588], ["Zr", 0.8074, 0.3551, 0.7113], ["Zr", 0.2975, 0.8123, 0.5635], ["N", 0.762, 0.9822, 0.7914], ["N", 0.3024, 0.4423, 0.6515], ["Zr", 0.2325, 0.5767, 0.3572], ["Zr", 0.4465, 0.6689, 0.6676], ["O", 0.6965, 0.8136, 0.3436], ["Zr", 0.2617, 0.312, 0.4369], ["N", 0.8973, 0.9593, 0.4539], ["O", 0.7268, 0.3063, 0.7914], ["O", 0.1816, 0.9166, 0.3858], ["O", 0.9901, 0.4407, 0.6599], ["Si", 0.8023, 0.0549, 0.8541], ["Zr", 0.9762, 0.6979, 0.8008], ["Si", 0.7098, 0.3984, 0.5111], ["O", 0.3582, 0.522, 0.4159], ["O", 0.793, 0.1547, 0.4567], ["O", 0.1818, 0.9202, 0.5898], ["Zr", 0.5933, 0.0416, 0.5125], ["O", 0.161, 0.5267, 0.8304], ["O", 0.5987, 0.5297, 0.8377], ["O", 0.2323, 0.8657, 0.2239], ["N", 0.624, 0.722, 0.4418], ["O", 0.9015, 0.6501, 0.648], ["N", 0.4368, 0.9217, 0.748], ["N", 0.8304, 0.7441, 0.7697], ["O", 0.9648, 0.5662, 0.7421], ["Zr", 0.4296, 0.7164, 0.4661], ["O", 0.4971, 0.1891, 0.4067], ["Zr", 0.6073, 0.0765, 0.794], ["O", 0.4749, 0.7431, 0.831], ["O", 0.6616, 0.0625, 0.8686], ["O", 0.7514, 0.3092, 0.3621], ["H", 0.0288, 0.5962, 0.3023], ["H", 0.4877, 0.0718, 0.3129], ["H", 0.4562, 0.9112, 0.3095], ["H", 0.2655, 0.8577, 0.1898], ["H", 0.8104, 0.9143, 0.9215], ["H", 0.6317, 0.5315, 0.8735], ["H", 0.9585, 0.9075, 0.8678], ["H", 0.09, 0.9043, 0.89]]}, "structure_after_r2scan": {"lattice_angstrom": [[11.0, 0.0, 0.0], [-5.5, 9.526, 0.0], [0.0, 0.0, 25.218]], "sites_fractional": [["Mo", 0.1608, 0.6306, 0.0499], ["S", 0.8277, 0.2982, 0.9879], ["S", 0.8277, 0.2979, 0.1119], ["Mo", 0.328, 0.9646, 0.0498], ["S", 0.9948, 0.6314, 0.9881], ["S", 0.9949, 0.6307, 0.1123], ["Mo", 0.1612, 0.1311, 0.0499], ["S", 0.8277, 0.7954, 0.9895], ["S", 0.8279, 0.7971, 0.1125], ["Mo", 0.3276, 0.4643, 0.0498], ["S", 0.9946, 0.1315, 0.9885], ["S", 0.995, 0.1317, 0.1122], ["Mo", 0.4949, 0.7973, 0.05], ["S", 0.1607, 0.4642, 0.9877], ["S", 0.161, 0.4641, 0.1118], ["Mo", 0.4942, 0.2972, 0.0499], ["S", 0.1608, 0.964, 0.9879], ["S", 0.1618, 0.9653, 0.1119], ["Mo", 0.6601, 0.63, 0.0506], ["S", 0.3278, 0.2977, 0.9879], ["S", 0.3276, 0.2977, 0.1118], ["Mo", 0.8279, 0.9644, 0.0507], ["S", 0.4949, 0.6308, 0.9879], ["S", 0.4936, 0.6304, 0.1121], ["Mo", 0.6611, 0.1312, 0.0499], ["S", 0.3281, 0.7974, 0.9879], ["S", 0.3282, 0.7975, 0.1113], ["Mo", 0.8281, 0.4647, 0.05], ["S", 0.4947, 0.1311, 0.9878], ["S", 0.4942, 0.1307, 0.1119], ["Mo", 0.9954, 0.7975, 0.0505], ["S", 0.6607, 0.4643, 0.9881], ["S", 0.6608, 0.4634, 0.1121], ["Mo", 0.9943, 0.2979, 0.0499], ["S", 0.661, 0.9641, 0.9887], ["S", 0.6608, 0.9645, 0.1122], ["Zr", 0.3068, 0.9977, 0.7574], ["N", 0.3525, 0.9819, 0.4995], ["Zr", 0.1085, 0.6687, 0.6713], ["Zr", 0.256, 0.359, 0.5725], ["Si", 0.6385, 0.3476, 0.3914], ["O", 0.9293, 0.2026, 0.659], ["Zr", 0.1179, 0.9951, 0.6511], ["O", 0.829, 0.9412, 0.8852], ["Zr", 0.7461, 0.8857, 0.5989], ["Zr", 0.7237, 0.9466, 0.4033], ["N", 0.8801, 0.9107, 0.6632], ["Zr", 0.8151, 0.7551, 0.4673], ["O", 0.967, 0.3237, 0.7544], ["Zr", 0.9206, 0.6618, 0.5655], ["N", 0.5715, 0.6885, 0.7289], ["N", 0.0869, 0.3151, 0.4544], ["O", 0.4733, 0.0344, 0.5895], ["N", 0.8667, 0.4355, 0.5397], ["Zr", 0.1149, 0.3617, 0.6945], ["O", 0.1002, 0.6566, 0.5891], ["Zr", 0.758, 0.6839, 0.694], ["O", 0.407, 0.624, 0.3188], ["Zr", 0.6547, 0.7584, 0.8003], ["O", 0.9335, 0.2251, 0.8627], ["N", 0.4153, 0.985, 0.3218], ["Zr", 0.0619, 0.7074, 0.411], ["O", 0.5921, 0.456, 0.3648], ["N", 0.0227, 0.5046, 0.4222], ["O", 0.292, 0.2436, 0.5076], ["Zr", 0.3641, 0.1314, 0.5519], ["O", 0.586, 0.2452, 0.5235], ["O", 0.4009, 0.3447, 0.7504], ["O", 0.1278, 0.8544, 0.7091], ["O", 0.1962, 0.1753, 0.3847], ["Zr", 0.9383, 0.1392, 0.4965], ["O", 0.2019, 0.8113, 0.8071], ["O", 0.9971, 0.7156, 0.4896], ["O", 0.0557, 0.951, 0.2989], ["O", 0.4971, 0.3794, 0.599], ["O", 0.3298, 0.7853, 0.6434], ["N", 0.1052, 0.6783, 0.3239], ["O", 0.2526, 0.6443, 0.5148], ["O", 0.7059, 0.1314, 0.7214], ["N", 0.7782, 0.0791, 0.5586], ["Zr", 0.875, 0.0564, 0.7169], ["Zr", 0.5585, 0.6253, 0.3628], ["O", 0.0813, 0.3937, 0.3331], ["Zr", 0.0616, 0.4806, 0.4996], ["Zr", 0.0203, 0.9954, 0.3709], ["Zr", 0.3815, 0.9796, 0.4137], ["O", 0.6995, 0.256, 0.6433], ["O", 0.5001, 0.8418, 0.5375], ["N", 0.2867, 0.7513, 0.4114], ["Zr", 0.5296, 0.0366, 0.666], ["Zr", 0.9644, 0.4053, 0.8267], ["N", 0.6124, 0.6652, 0.6194], ["O", 0.9157, 0.5547, 0.8501], ["Zr", 0.8677, 0.2795, 0.5951], ["O", 0.4627, 0.1579, 0.8047], ["Zr", 0.9275, 0.3071, 0.3842], ["N", 0.3705, 0.1044, 0.6854], ["N", 0.0592, 0.3271, 0.5575], ["N", 0.7034, 0.5506, 0.5339], ["Zr", 0.31, 0.7056, 0.792], ["O", 0.8604, 0.8242, 0.5517], ["N", 0.5496, 0.9438, 0.4384], ["N", 0.2314, 0.1821, 0.6138], ["O", 0.718, 0.4299, 0.4469], ["O", 0.9057, 0.7601, 0.396], ["O", 0.4337, 0.5285, 0.5371], ["O", 0.6651, 0.4431, 0.7146], ["O", 0.2392, 0.5994, 0.7187], ["Zr", 0.3986, 0.306, 0.6712], ["O", 0.0886, 0.1602, 0.7185], ["Zr", 0.1911, 0.8845, 0.2972], ["O", 0.6074, 0.9011, 0.6526], ["O", 0.9022, 0.1021, 0.3639], ["Si", 0.5673, 0.5382, 0.5708], ["Zr", 0.5665, 0.3735, 0.7872], ["O", 0.0415, 0.9036, 0.8521], ["Zr", 0.8102, 0.3599, 0.7108], ["Zr", 0.2997, 0.8214, 0.5623], ["N", 0.7702, 0.992, 0.7924], ["N", 0.3059, 0.4472, 0.6517], ["Zr", 0.2307, 0.5835, 0.3553], ["Zr", 0.4486, 0.6774, 0.6666], ["O", 0.6915, 0.822, 0.3411], ["Zr", 0.266, 0.3222, 0.4362], ["N", 0.9001, 0.966, 0.4518], ["O", 0.7329, 0.3144, 0.7914], ["O", 0.1801, 0.9238, 0.3856], ["O", 0.9926, 0.4478, 0.6594], ["Si", 0.8077, 0.0646, 0.8549], ["Zr", 0.9821, 0.7069, 0.7988], ["Si", 0.7121, 0.4065, 0.5106], ["O", 0.361, 0.5318, 0.4145], ["O", 0.7951, 0.1623, 0.4562], ["O", 0.1818, 0.9244, 0.59], ["Zr", 0.5975, 0.0509, 0.5108], ["O", 0.1651, 0.5339, 0.8291], ["O", 0.5996, 0.5401, 0.8376], ["O", 0.2215, 0.8658, 0.2214], ["N", 0.6252, 0.7314, 0.4394], ["O", 0.9059, 0.6587, 0.6474], ["N", 0.4411, 0.9289, 0.7481], ["N", 0.8277, 0.7426, 0.7692], ["O", 0.9686, 0.5695, 0.7425], ["Zr", 0.4308, 0.7271, 0.464], ["O", 0.5003, 0.1979, 0.406], ["Zr", 0.6116, 0.0839, 0.7943], ["O", 0.4787, 0.7497, 0.8314], ["O", 0.6639, 0.066, 0.8696], ["O", 0.7543, 0.3201, 0.361], ["H", 0.0256, 0.602, 0.302], ["H", 0.4846, 0.086, 0.3117], ["H", 0.456, 0.927, 0.3065], ["H", 0.2767, 0.8425, 0.1986], ["H", 0.8234, 0.9324, 0.9234], ["H", 0.6025, 0.5336, 0.8757], ["H", 0.9689, 0.925, 0.8644], ["H", 0.1061, 0.924, 0.8813]]}, "definitions": "The barrier for holes is the channel's valence edge less the insulator's, and that for electrons is the insulator's conduction edge less the channel's. By our own rule, the glass's valence edge passes over one filled level for every 20 anions, which in oxides usually puts it 0.2 to 0.7 eV under the highest, and with nitrogen can put it further. Its conduction edge passes over up to as many empty levels that are spread over fewer than ten atoms.", "run_times": ["r²SCAN and HSE06 on the channel in our DFT code, 2 runs (3 to 12 atoms): 8 to 30 s each on 16 vCPUs (AMD EPYC, Intel Xeon).", "melt, quench and vibrations of the glass with PET-MAD, 6 runs (104 atoms): 946 to 2,155 s each on 4 vCPUs (AMD EPYC, Intel Xeon).", "r²SCAN relaxation of the glass in our DFT code, 6 runs (104 atoms): 159 to 1,494 s each on 16 vCPUs (AMD EPYC, Intel Xeon).", "levels of the glass in our DFT code, once with HSE06 and twice with dielectric-dependent PBE0, 6 runs (104 atoms): 212 to 431 s each on 16 vCPUs (AMD EPYC).", "melt and quench of the film with PET-MAD, 16 runs (121 atoms): 1,319 to 2,194 s each on 4 vCPUs (AMD EPYC, Intel Xeon).", "relaxation of the sheet on the film with PET-MAD and D3, 16 runs (157 atoms): 412 to 979 s each on 4 vCPUs (AMD EPYC).", "r²SCAN+rVV10 relaxation of the stack in our DFT code, 16 runs (157 atoms): 68 to 267 s each on 16 vCPUs (AMD EPYC, Intel Xeon)."]}